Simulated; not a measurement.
{"formula": "La3CoWO6S3", "space_group": "P6_3/m", "property": "electric field gradients and quadrupole couplings", "method": {"name": "r²SCAN", "program": "dft", "known_error": "In our tests on 74 crystals, 83 quadrupole couplings of various elements lay typically 10% from the measured ones, and within 25% four times in five, though small ones can be far off."}, "notes": ["The gradients are for atoms at rest. Vzz is the tensor's principal value of largest size. A coupling is the size of eQVzz/h, for the isotope's tabulated quadrupole moment Q (Stone, IAEA, INDC(NDS)-0833, 2021).", "Spin–orbit coupling is left out, which can move the gradients at and beside W. In our tests it moved some heavy elements' by next to nothing, and Bi's in Bi₂Se₃ by over half.", "We haven't compared a gradient at W with measurement, so the known error doesn't cover it.", "The remaining notes are on the crystal's structure and ground state.", "The gap in r²SCAN is typically 20 to 30% too narrow, by our tests."], "caution": "Some of these results are doubtful; see the notes after them.", "structure": {"cell": {"a": 9.385, "c": 5.539}, "sites": [["La", "6h", 0.4055, 0.09, 0.25], ["Co", "2b", 0, 0, 0], ["W", "2c", "1/3", "2/3", 0.25], ["O", "12i", 0.1626, 0.5265, 0.0259], ["S", "6h", 0.0441, 0.8318, 0.25]], "relaxed_in": "r²SCAN", "starting_structure": "a calculated one from the Alexandria database"}, "values": {"sites": {"La": {"Vzz_1e21_V_per_m2": 7.22, "asymmetry": 0.85, "isotope": "139La", "quadrupole_coupling_size_MHz": 36.0, "highest_NQR_line_MHz": 7.11}, "Co": {"Vzz_1e21_V_per_m2": -2.01, "asymmetry": 0.0, "Vzz_axis": "along c", "isotope": "59Co", "quadrupole_coupling_size_MHz": 20.4, "highest_NQR_line_MHz": 4.37}, "W": {"Vzz_1e21_V_per_m2": -48.8, "asymmetry": 0.0}, "O": {"Vzz_1e21_V_per_m2": 3.7, "asymmetry": 0.92, "isotope": "17O", "quadrupole_coupling_size_MHz": 2.29, "highest_NQR_line_MHz": 0.614}, "S": {"Vzz_1e21_V_per_m2": -9.67, "asymmetry": 0.21, "isotope": "33S", "quadrupole_coupling_size_MHz": 16.2, "highest_NQR_line_MHz": 8.17}}}, "ground_state": {"method": "r²SCAN", "program": "dft", "energy_above_hull_meV_per_atom": 0, "magnetic_order": "none"}, "notes_on_the_results": {"notes": ["By Löwdin's projections, Co's d orbitals hold 7.74 electrons, and dxy + dx²−y² − (dxz + dyz)/2 − dz² is −0.05, with z along the axis of Vzz. These counts move charge from anions to cations, so they compare only between sites with like neighbours, and to about 0.03 electron. A positive imbalance makes Vzz more positive, but uneven p orbitals, which aren't counted, often outweigh it.", "Where the asymmetry is near 1, Vzz's sign and axis say little."]}, "run_times": {"this_property": ["r²SCAN single point with electric field gradients (28 atoms, 112 k-points): 10 s on 16 vCPUs (AMD EPYC).", "r²SCAN single point (28 atoms, 112 k-points): 17 s on 16 vCPUs (AMD EPYC).", "Together these used 7.2 vCPU-minutes."]}}